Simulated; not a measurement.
{"film": "amorphous Ga–Zn oxide (Ga:Zn = 1:2)", "defect": "an oxygen vacancy", "method": "Plane-wave PAW DFT in VASP 6.6.1, with the potentials In_d, Ga_d_GW, Zn, O and H, at 450 eV, in a periodic amorphous cell of about 72 metal atoms, made self-consistent at the one k-point (¼, ¼, ¼). Each run begins with a rough one in PBEsol, which in a charged cell gives a BRMIX warning, as it starts from neutral atoms. Every run is a single point at a structure that r²SCAN relaxed in our DFT code, in a cell that a learned potential had quenched. A defect's structure is a minimum from a search about one site. It needn't be the lowest there, nor its charge the stable one. The cell has one defect for about 100 O, and a uniform background cancels any charge. Its O are matched to the perfect film's by the least movement, which also names any vacant site, and a distance from the defect is from the nearest of that site and its H. r²SCAN and LAK are meta-GGAs, and HSE06 is a screened hybrid. A quadrupole coupling, as NMR sees it, is C_Q = eQV_zz/h, where V_zz is the largest principal value in size of the electric field gradient at the nucleus, with the atoms at rest and no spin. η is that tensor's asymmetry, from 0 to 1, and near 1 the sign of C_Q means little. Q is 2.85783 for ²H, −25.58 for ¹⁷O, 772 for ¹¹⁵In, 107 for ⁷¹Ga and 122 for ⁶⁷Zn, in mb (Pyykkö, Mol. Phys. 116, 1328, 2018), the last good to 8%. The cores are frozen, so their polarisation is left out. The atoms described are any H, any hydroxyl's O, the nearest metal to any H on metal and, where electrons are trapped, the nearby metal or pair of metals whose spheres gain most s electrons in r²SCAN. Beside an H, those must also match the metals that hold the electrons in our DFT code. If that leaves no O or no metal, the most changed one is added, which is that within 4 Å whose 1s level the defect moves most, up or down. In, Ga and Zn count as bonded to O within 2.65, 2.35 and 2.5 Å, and to H within 2.45, 2.2 and 2.25, and H to O within 1.3.", "film's_making": "The film is modelled by 7 cubic, periodic and stoichiometric cells of 156 atoms, with no surface and no hydrogen of their own. A learned potential cooled each from a melt, at 30 K/ps from 1,900 to 700 K, at no pressure. Most compositions were cooled more slowly, but those like this one then tend to crystallise. 1 more of this film's cells was dropped for beginning to crystallise. r²SCAN relaxed the cells to zero pressure, though a cube keeps a shear stress of about 1 GPa, and aged them: it put a vacancy (neutral, and +2) or a proton at each O, or a hydride beside each metal atom, relaxed, undid that and relaxed again, and kept any form that was over 0.04 eV lower with no O–O or metal–metal bond. A wider search can still find lower ones. A sputtered or ALD film isn't made so, and its structure may differ.", "known_errors": "Against PySCF's r²SCAN with all electrons in 11 small molecules, the gradients at In, Ga and Zn were on average 10 to 12% too small with the usual potentials, and 2 to 4% with semicore ones, which free the next s and p shells. With either they were about 4% too small at O, and 3% too large at H. In four cells of amorphous InGaZnO₄, semicore potentials raised In's by 10%, Ga's by 9% and Zn's by 4%. No value here is corrected for that. In five defects' cells with the usual potentials, a cutoff of 600 eV or four k-points moved an element's in r²SCAN by under 1% on average. No larger cell was tried, and no second code has repeated a film.", "lab_check": "Against seven measured couplings of Zn, Ga and O in crystalline oxides and hydroxides, r²SCAN's median miss was 20%, which misses our bar of 15%, LAK's 20% and HSE06's 18%. r²SCAN's were 20 to 26% too small at three Ga, 43% at the one Zn, and up to 17% too large at three O. With semicore potentials, which we tried afterwards, its median miss was 18%. We found none at In or H, or in a film.", "series": "Quadrupole couplings: oxygen vacancies in amorphous Ga–Zn oxide (Ga:Zn = 1:2)", "cell": {"name": "cell 2, site 134", "atoms_with_no_defect": "Ga24 Zn48 O84", "side_Å": 12.45, "film's_density_g/cm³": 5.14}, "charge": "0", "metals_about_the_vacant_site_in_the_perfect_film": "Zn4", "atoms_within_4_Å_of_the_defect_or_described_below,_by_their_numbers_in_this_cell,_xyz_in_Å": "the vacant site: 0.00 0.00 0.00; Zn 46: -0.87 1.03 -0.62; Zn 64: 0.56 -0.48 1.32; Zn 63: 0.24 -1.59 -0.89; O 137: 2.50 -0.65 0.95; O 103: -0.31 2.90 0.01; Ga 1: 2.83 -0.16 -0.81; Zn 24: 1.10 2.43 1.33; O 82: 2.17 1.38 -1.53; O 114: 0.86 0.96 2.73; O 105: -0.64 1.45 -2.61; O 136: -0.05 -2.13 2.38; O 127: -2.88 1.41 -0.43; O 78: 2.19 -1.58 -1.83; O 74: -0.58 -1.85 -2.64; O 111: -1.85 1.83 2.18; Zn 48: -1.48 -0.22 -3.15; O 134: 0.91 -3.37 -0.33; Zn 61: -3.36 0.73 1.34; Zn 66: -1.86 -2.70 1.76; Zn 35: 1.25 1.44 -3.23; Ga 7: -0.76 1.33 3.59; Zn 42: 1.22 -3.44 1.61", "nuclei": [{"nucleus": "¹⁷O of atom 82", "is": "the most changed O within 4 Å", "neighbours_(and_how_many_O_each_metal_has)": "Ga at 1.82 Å (4 O), Zn at 1.92 Å (4 O), Zn at 1.93 Å (4 O)", "from_the_defect_Å": 2.99, "in_the_perfect_film": "Ga at 1.87 Å (4 O), Zn at 1.98 Å (4 O), Zn at 2.00 Å (4 O), Zn at 2.09 Å (4 O)", "moved_from_there_Å": 0.07, "in_the_perfect_film_in_r²SCAN": {"C_Q_MHz": -3.2, "η": 0.5}, "C_Q_MHz": {"r²SCAN": 4.3, "LAK": 3.96, "HSE06": 4.47}, "η": {"r²SCAN": 0.74, "LAK": 0.8, "HSE06": 0.74}}, {"nucleus": "⁶⁷Zn of atom 63", "is": "a metal with a share of the trapped electrons", "neighbours": "O at 1.95, 1.99 and 2.17 Å; nearest metal Zn at 2.49 Å", "from_the_defect_Å": 1.84, "in_the_perfect_film": "O at 1.94, 1.94, 1.97 and 2.14 Å; nearest metal Zn at 2.80 Å", "moved_from_there_Å": 0.15, "s_electrons_gained_in_r²SCAN": 0.05, "in_the_perfect_film_in_r²SCAN": {"C_Q_MHz": 25.6, "η": 0.34}, "C_Q_MHz": {"r²SCAN": 21.7, "LAK": 22.7, "HSE06": 22.7}, "η": {"r²SCAN": 0.24, "LAK": 0.18, "HSE06": 0.18}}, {"nucleus": "⁶⁷Zn of atom 64", "is": "a metal with a share of the trapped electrons", "neighbours": "O at 1.98, 2.04 and 2.04 Å; nearest metal Zn at 2.49 Å", "from_the_defect_Å": 1.51, "in_the_perfect_film": "O at 1.94, 1.95, 1.99 and 2.00 Å; nearest metal Zn at 2.74 Å", "moved_from_there_Å": 0.49, "s_electrons_gained_in_r²SCAN": 0.05, "in_the_perfect_film_in_r²SCAN": {"C_Q_MHz": 13.1, "η": 0.64}, "C_Q_MHz": {"r²SCAN": 8.5, "LAK": 9.0, "HSE06": 9.1}, "η": {"r²SCAN": 0.61, "LAK": 0.54, "HSE06": 0.58}}], "other_atoms_within_4_Å": {"columns": "the atom (and its neighbours), its distance from the defect in Å, C_Q in MHz in the perfect film in r²SCAN, the same here in r²SCAN, LAK and HSE06, and η here in r²SCAN", "rows": ["Zn 46 (3 O, was 4 O) 1.49 -20.4 -6.9 -7.9 -7.9 0.79", "O 137 (GaZn2) 2.75 5.01 4.89 4.60 5.02 0.62", "O 103 (GaZn3) 2.92 3.34 2.66 2.57 2.73 0.39", "Ga 1 (4 O) 2.95 7.6 -10.7 -10.7 -11.2 0.67", "Zn 24 (4 O) 2.98 -25.7 22.8 23.3 23.3 0.83", "O 114 (GaZn3, was GaZn2) 3.02 2.80 2.11 2.03 2.21 0.49", "O 105 (Zn4) 3.05 -2.51 -2.86 -2.75 -2.92 0.28", "O 136 (Zn4) 3.19 1.88 -1.90 -1.80 -1.94 0.56", "O 127 (GaZn2) 3.23 5.92 6.04 5.70 6.22 0.71", "O 78 (GaZn3) 3.27 -3.37 3.31 3.10 3.38 0.93", "O 74 (Zn4) 3.28 2.05 1.62 1.63 1.65 0.37", "O 111 (Ga2Zn) 3.39 5.26 5.31 4.96 5.51 0.26", "Zn 48 (4 O) 3.48 16.8 16.9 17.2 17.2 0.78", "O 134 (Zn4) 3.51 -1.97 -1.87 -1.82 -1.85 0.47", "Zn 61 (4 O) 3.69 38.9 22.3 22.8 22.8 0.95", "Zn 66 (4 O) 3.72 -10.7 -8.7 -8.9 -9.0 0.84", "Zn 35 (4 O) 3.76 -5.9 -9.0 -9.0 -9.3 0.54", "Ga 7 (4 O) 3.91 -9.3 9.4 9.4 9.8 0.90", "Zn 42 (4 O) 3.99 -16.9 -15.0 -15.2 -15.6 0.69"]}, "run_times": ["r²SCAN ground state, with core levels and field gradients, in VASP, 2 runs (155 to 156 atoms): 499 to 635 s each on 16 vCPUs (AMD EPYC, Intel Xeon).", "LAK ground state, with core levels and field gradients, in VASP (155 atoms): 509 s on 16 vCPUs (Intel Xeon).", "HSE06 ground state, with core levels and field gradients, in VASP (155 atoms): 3,242 s on 16 vCPUs (AMD EPYC)."]}